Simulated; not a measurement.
{"formula": "SrFe(TeO3)2", "space_group": "C2/c", "property": "orbital make-up of the electronic states", "method": {"name": "r²SCAN+U (U = 2.5 eV on Fe), with Löwdin's projections of the states", "program": "our DFT code", "known_error": "In our tests on eleven compounds of Cr to Ni, VASP's U, which acts on other orbitals than our DFT code's, gave the d states 1 to 9 points more of the valence edge, in one made the lowest empty state another band's, and moved the d states' centre up by up to 0.4 eV and the anion's p down by up to 0.6 in the five where those were compared, while another choice of orbitals often changes a share by 10 to 60% of itself."}, "notes": ["Our DFT code projects the states on free atoms' orbitals, made orthogonal by Löwdin's method, and our own script averages over energy, so counts and shares are approximate.", "A shell's centre is the mean energy of the middle 80% of its filled states, over all its element's atoms, and its marks are the means around their 10% and 90% points. Its count includes its share of the bonds, so a formally empty shell has one too.", "What a shell has below the lowest energy that is counted, as in the 2s bands of N, O and F, is left out, so its count can be short.", "Energies are from the valence-band top, and states are counted down to −12 eV, or −17 for Te 5s. A shell may have gaps between its marks, so its centre is a mean and needn't be a level. Weight in a distant band can pull a mark far out, and the centre too.", "The U lowers the filled states of the shell that it acts on and raises the empty ones, so these figures depend on its size.", "The shares of the highest filled and the lowest empty state are means over any states that are degenerate with them. Those within 0.3 eV can differ, since a flatter band nearby can outweigh that state.", "The rest of the states lies in shells that aren't named, such as most elements' outer s, or in no orbital, as between the atoms. Most metals' empty p shells aren't projected on, so their neighbours' counts and shares take in part of that weight.", "The empty d shell of Sr is projected on for the shares, and not for the counts.", "The d shell of Sr is wide enough to take in part of the neighbours' states, so its weight in the filled states can be too high.", "These states are calculated without spin–orbit coupling, which would split Te 5p.", "The remaining notes are on the crystal's structure and ground state.", "In our tests on oxides, the gap in r²SCAN with a U missed measured ones by 0.5 eV on average, and was about as often too wide as too narrow.", "r²SCAN+U can choose the wrong magnetic order, or give one to a crystal that really has none."], "caution": "The crystal's structure or ground state is in some doubt; see the notes after the results.", "values": {"filled_shells": {"Fe 3d": {"electrons_per_atom": 6.2, "centre_eV": -3.33, "lower_mark_eV": -5.9, "upper_mark_eV": -0.4}, "Te 5s": {"electrons_per_atom": 1.3, "centre_eV": -9.38, "lower_mark_eV": -11.2, "upper_mark_eV": -2.1}, "Te 5p": {"electrons_per_atom": 2.0, "centre_eV": -5.35, "lower_mark_eV": -6.8, "upper_mark_eV": -2.2}, "O 2p": {"electrons_per_atom": 5.1, "centre_eV": -3.71, "lower_mark_eV": -6.5, "upper_mark_eV": -1.8}}, "shares_within_0.3_eV_of_the_valence_band_top_percent": {"Fe 3d": 86, "O 2p": 10, "Te 5p": 2, "the rest": 1}, "shares_within_0.3_eV_of_the_conduction_band_bottom_percent": {"Te 5p": 36, "O 2p": 20, "Sr 4d": 12, "Te 5s": 2, "Fe 3d": 2, "the rest": 28}, "shares_of_the_highest_filled_state_percent": {"Fe 3d": 85, "O 2p": 12, "Te 5p": 2, "the rest": 1}, "shares_of_the_lowest_empty_state_percent": {"Te 5p": 34, "O 2p": 18, "Sr 4d": 16, "the rest": 31}}, "structure": {"cell": {"a": 9.093, "b": 12.911, "c": 7.581, "beta": 124.59}, "sites": [["Sr", "4e", 0, 0.0547, 0.25], ["Fe", "4e", 0, 0.7786, 0.25], ["Te", "8f", 0.15, 0.4046, 0.1626], ["O", "8f", 0.0908, 0.1102, 0.6291], ["O", "8f", 0.1548, 0.3346, 0.955], ["O", "8f", 0.1729, 0.4608, 0.587]], "relaxed_in": "r²SCAN+U (U = 2.5 eV on Fe)", "starting_structure": "a calculated one from the Alexandria database"}, "ground_state": {"method": "r²SCAN+U", "program": "our DFT code", "energy_above_hull_meV_per_atom": 172, "magnetic_order": "antiferromagnetic"}, "notes_on_the_results": {"notes": ["The remaining notes are on the crystal's structure and ground state.", "The crystal's relaxation moved far from the starting structure.", "The electrons with a U may settle in several states, and this is the lowest that a search found in this cell."]}, "run_times": {"this_property": ["Our DFT code, r²SCAN+U single point with density of states, 2 runs (20 atoms, 4×4×4 k-mesh, 9×9×9 k-mesh for the density of states, spin-polarised): 3.8 to 5.2 min each on 16 vCPUs (AMD EPYC).", "Of these, the runs added for the analysis of the shells (methods run: r²SCAN+U) used 83 vCPU-minutes.", "Of these, the runs added for the analysis of the band edges (methods run: r²SCAN+U) used 61 vCPU-minutes.", "A calculation may also rest on runs that weren't added for it."]}}